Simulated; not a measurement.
{"material": "amorphous As₃₀Ge₂₀Te₃₉S₁₁", "family": "selector and phase-change alloys", "design": {"base": "Te", "second": "S", "second_percent": 11, "third": "As", "third_percent": 30, "fourth": "Ge", "fourth_percent": 20}, "nominal_atomic_percent": {"As": 30.0, "Ge": 20.0, "S": 11.0, "Te": 39.0}, "method": "One cell of this glass, which learned potentials quenched from the melt and DFT then relaxed. One cell's values scatter about the glass's. The melts were cooled under a load, which was chosen to bring six trial glasses near their measured densities. So fast a quench leaves more disorder than a real glass has, and the composition may really crystallise or unmix. VASP then calculated the cells in r²SCAN+rVV10 at one k-point, without spin. A cell counts as relaxed if no force is over 0.15 eV/Å. A learned potential proposes how the ions follow a strain or a field, and directions in which it slides are pinned. That can leave one cell's modulus a fifth too high. The moduli are Voigt's averages, an upper bound. Neighbours are counted within 0.4 Å of the sum of their covalent radii but not across four-membered rings, and their means are over the atoms. The mean bond length averages each kind of bond's median. The formation energy is from the elements' crystals and molecules, whose runs had their own cutoff and k-meshes, with no correction. The electrons' responses are plain r²SCAN's. The spectrum is of independent electrons on a finer mesh, with the empty bands raised by HSE06's shift. Tauc's line is fitted where α is 100,000 to 400,000 per cm. The index is at 1550 nm, from that spectrum alone. The index leaves out the defects' absorption, below the Tauc gap or under 0.25 eV in r²SCAN. A nearly gapless cell's index can be a fifth from the others'.", "check_against_measurements": {"summary": "Against measurements on chalcogenide films and glasses, this method's mean error, and its root-mean-square error in a change, were: density 3% low and 4% (32 cases, and 1 with no value); Young's modulus 14% low and 20% (32 cases); index 7% high and 11% (18 cases); dielectric constant κ 4% high and 24% (8 cases, and 2 with no value); Tauc gap 22% low and 29% (27 cases). Over amorphous materials of all sorts, they were 1% high and 2% for 50 bond lengths, and 1% high and 13% for 53 coordination numbers. Between like materials the Tauc gap did no better than predicting no change. There were too few cases to judge dielectric constant κ. No formation energy or thermal conductivity was compared.", "properties": {"density": {"bar": "met", "least_change_taken_as_resolved": "10%"}, "Young's modulus": {"bar": "missed, with an error in a change of 20%, against a bar of 13% and 44% for predicting no change", "least_change_taken_as_resolved": "22%"}, "refractive index": {"bar": "missed, with an error in a change of 11%, against a bar of 3.5% and 22% for predicting no change", "least_change_taken_as_resolved": "13%"}, "mean bond length": {"bar": "missed, with an error in a change of 2.7% among films, against a bar of 2% and 22% for predicting no change", "least_change_taken_as_resolved": "4%"}, "mean coordination number": {"bar": "missed, with an error in a change of 13% (15% among films), against a bar of 10% and 69% for predicting no change", "least_change_taken_as_resolved": "17%"}}, "failed": {"Tauc gap, between like materials": "an error in a change of 29%, against a bar of 9% and 24% for predicting no change"}}, "atoms_in_the_cell": {"As": 30, "Ge": 20, "S": 11, "Te": 39}, "density_g_per_cm3": 5.02, "youngs_modulus_gpa": 24.321, "mean_coordination": 2.74, "mean_bond_length_angstrom": 2.543, "formation_energy_ev_per_atom": 0.025, "refractive_index": 3.948, "tauc_gap_ev": 0.697, "bulk_modulus_gpa": 18.714, "shear_modulus_gpa": 9.475, "hse06_gap_between_levels_at_gamma_ev": 0.896, "failures": ["It gave no response to a field. The electrons didn't reach self-consistency."], "structure_from_the_learned_potential": {"cubic_cell_side_angstrom": 14.369, "positions_angstrom": {"As": [[4.9, 2.413, 8.846], [8.762, 2.361, 12.521], [6.745, 1.844, 7.261], [11.046, 5.818, 6.707], [12.44, 4.625, 10.508], [1.938, 8.588, 9.097], [11.921, 13.079, 7.249], [1.153, 9.621, 0.563], [13.932, 4.937, 0.114], [14.051, 11.464, 10.486], [3.668, 4.444, 8.235], [1.944, 7.588, 5.693], [3.222, 10.39, 3.498], [0.573, 7.027, 7.726], [1.08, 9.39, 4.267], [6.92, 5.666, 14.32], [6.818, 10.628, 11.986], [12.595, 5.17, 3.418], [5.725, 4.966, 2.031], [0.507, 10.498, 8.347], [9.585, 4.331, 8.109], [3.897, 12.904, 13.037], [3.405, 4.175, 1.435], [7.938, 3.827, 6.357], [3.936, 8.572, 13.897], [1.027, 7.874, 2.294], [10.325, 4.991, 4.457], [0.967, 6.396, 13.06], [9.95, 9.045, 13.501], [5.384, 6.017, 9.072]], "Ge": [[12.351, 0.616, 8.76], [6.021, 9.926, 14.262], [7.764, 10.944, 2.267], [1.041, 13.573, 10.256], [6.073, 11.944, 5.407], [4.708, 2.16, 13.093], [9.527, 13.627, 5.524], [11.126, 12.068, 0.244], [4.023, 4.566, 5.799], [6.703, 5.861, 7.011], [3.27, 11.514, 11.128], [6.833, 3.303, 13.702], [12.387, 3.906, 12.851], [10.447, 12.094, 3.702], [12.9, 1.459, 4.905], [10.965, 2.351, 7.58], [13.196, 10.027, 14.316], [8.695, 8.78, 4.977], [8.699, 13.169, 7.852], [3.0, 4.949, 13.472]], "S": [[1.297, 10.566, 11.767], [2.911, 12.737, 9.296], [5.361, 6.282, 5.249], [3.112, 3.286, 11.972], [6.731, 9.902, 4.319], [10.245, 1.452, 5.543], [11.562, 10.294, 1.562], [7.599, 8.863, 1.035], [13.161, 12.233, 13.735], [5.79, 11.687, 1.253], [9.666, 11.261, 13.096]], "Te": [[12.954, 13.249, 3.699], [3.244, 1.263, 6.814], [8.272, 8.458, 11.526], [8.888, 6.819, 3.229], [8.487, 1.017, 9.217], [1.707, 14.297, 12.699], [12.207, 2.654, 2.54], [0.561, 5.482, 10.62], [5.564, 0.107, 11.7], [10.275, 14.261, 1.266], [8.178, 0.031, 13.738], [1.688, 4.866, 4.697], [10.115, 4.017, 14.079], [11.478, 14.293, 11.127], [1.778, 11.806, 1.832], [4.991, 2.324, 4.888], [6.484, 11.839, 7.953], [12.098, 6.53, 1.158], [12.987, 8.709, 8.036], [13.165, 1.437, 12.794], [10.908, 10.023, 5.369], [14.188, 12.336, 6.083], [3.789, 8.649, 7.255], [10.541, 11.733, 9.09], [3.655, 1.526, 1.049], [0.466, 1.356, 8.885], [1.414, 1.956, 4.174], [10.746, 6.55, 10.411], [7.198, 2.777, 1.897], [8.363, 7.845, 7.366], [4.822, 9.505, 10.663], [5.069, 6.486, 12.661], [3.655, 7.445, 1.917], [3.476, 12.339, 5.206], [12.951, 3.917, 6.651], [7.187, 13.891, 4.151], [6.695, 4.192, 10.44], [0.481, 1.83, 1.54], [12.351, 8.49, 12.286]]}}, "structure_relaxed_by_dft": {"cubic_cell_side_angstrom": 14.401, "positions_angstrom": {"As": [[4.905, 2.318, 8.902], [8.719, 2.4, 12.497], [6.733, 1.747, 7.285], [10.915, 5.872, 6.782], [12.495, 4.652, 10.557], [1.929, 8.654, 9.126], [11.971, 13.196, 7.519], [1.152, 9.645, 0.506], [13.946, 5.05, 0.2], [14.066, 11.578, 10.489], [3.631, 4.325, 8.238], [1.932, 7.55, 5.671], [3.218, 10.367, 3.448], [0.564, 7.075, 7.778], [1.061, 9.422, 4.28], [6.91, 5.701, 14.4], [6.818, 10.677, 11.97], [12.61, 5.253, 3.49], [5.713, 4.972, 2.056], [0.526, 10.597, 8.339], [9.596, 4.242, 8.226], [3.951, 12.887, 13.102], [3.402, 4.179, 1.431], [7.921, 3.77, 6.455], [3.866, 8.605, 13.891], [0.959, 7.933, 2.284], [10.304, 4.976, 4.487], [0.954, 6.467, 13.153], [10.006, 9.137, 13.442], [5.276, 5.969, 9.115]], "Ge": [[12.392, 0.807, 8.907], [5.999, 9.926, 14.222], [7.839, 10.837, 2.172], [1.079, 13.655, 10.319], [6.209, 11.839, 5.341], [4.677, 2.181, 13.136], [9.869, 13.551, 5.753], [11.104, 12.181, 0.201], [4.062, 4.485, 5.799], [6.681, 5.795, 7.11], [3.259, 11.547, 11.161], [6.787, 3.348, 13.716], [12.447, 3.987, 12.926], [10.434, 12.193, 3.7], [13.016, 1.451, 4.92], [11.114, 2.426, 7.496], [13.238, 10.189, 14.277], [8.636, 8.695, 4.896], [8.785, 12.968, 7.957], [2.985, 4.966, 13.507]], "S": [[1.25, 10.627, 11.786], [2.934, 12.8, 9.339], [5.396, 6.228, 5.301], [3.045, 3.292, 12.017], [6.671, 9.794, 4.228], [10.325, 1.422, 5.565], [11.574, 10.37, 1.478], [7.592, 8.808, 0.897], [13.169, 12.411, 13.772], [5.895, 11.696, 1.195], [9.662, 11.366, 13.057]], "Te": [[13.03, 13.336, 3.657], [3.255, 1.153, 6.831], [8.351, 8.56, 11.429], [8.838, 6.737, 3.162], [8.546, 0.793, 9.307], [1.758, 14.3, 12.784], [12.279, 2.729, 2.599], [0.566, 5.546, 10.717], [5.552, 0.117, 11.732], [10.234, 14.35, 1.278], [8.111, 0.086, 13.776], [1.764, 4.837, 4.631], [10.095, 3.99, 14.082], [11.251, 0.547, 11.231], [1.81, 11.825, 1.789], [5.081, 2.191, 4.955], [6.556, 11.635, 7.901], [12.033, 6.589, 1.232], [13.033, 8.79, 8.032], [13.249, 1.497, 12.964], [10.814, 9.97, 5.279], [14.06, 12.417, 6.134], [3.776, 8.549, 7.26], [10.693, 11.561, 9.118], [3.657, 1.518, 1.08], [0.501, 1.473, 9.06], [1.514, 1.889, 4.153], [10.848, 6.592, 10.313], [7.184, 2.783, 1.895], [8.376, 7.779, 7.333], [4.806, 9.547, 10.652], [5.073, 6.529, 12.704], [3.602, 7.445, 1.867], [3.635, 12.335, 5.114], [13.011, 4.041, 6.605], [7.461, 13.74, 4.187], [6.652, 4.177, 10.481], [0.502, 1.899, 1.523], [12.418, 8.653, 12.287]]}}, "run_times": ["melt and quench on a learned NEP in LAMMPS, and an anneal on PET-MAD-S 1.6, 6 runs (100 atoms): 1,171 to 1,204 s each on 4 vCPUs (AMD EPYC).", "r²SCAN+rVV10 relaxation in VASP, 6 runs (100 atoms): 620 to 1,590 s each on 16 vCPUs (AMD EPYC, Intel Xeon).", "r²SCAN response to a field in VASP, with no result, 3 runs: 122 to 8,203 s each on 16 vCPUs (AMD EPYC, Intel Xeon).", "r²SCAN+rVV10 elastic constants in VASP, 6 runs (100 atoms): 888 to 1,666 s each on 16 vCPUs (AMD EPYC, Intel Xeon).", "HSE06 levels in VASP, 4 runs (100 atoms): 193 to 360 s each on 16 vCPUs (AMD EPYC, Intel Xeon).", "r²SCAN optical spectrum in VASP, 4 runs (100 atoms): 545 to 1,055 s each on 16 vCPUs (AMD EPYC, Intel Xeon).", "r²SCAN response to a field in VASP (100 atoms): 1,540 s on 16 vCPUs (Intel Xeon).", "r²SCAN+rVV10 force constants in VASP (100 atoms): 642 s on 16 vCPUs (Intel Xeon)."]}